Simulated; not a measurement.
{"formula": "Tl3OCl", "space_group": "P6_3/mmc", "property": "refractive index and optical absorption", "method": {"name": "r²SCAN+rVV10 by independent particles, moved to HSE06's gap, without excitons, local fields, phonons or spin–orbit coupling", "program": "dft", "known_error": "In our tests on 54 crystals with direct gaps over 1.2 eV, it missed the refractive index measured below the gap by 3% on average, while Abbe numbers were about a quarter too high, and absorption near the edge was often only half the measured."}, "notes": ["If p, d or f levels of Tl form a band edge, spin–orbit coupling mixes them, which can shrink the spread between polarisations.", "The onsets share the error of HSE06's gap. In our tests on ten halides of Tl or Pb, HSE06 without spin–orbit coupling missed the measured gap by 0.3 eV on average, either way.", "In our tests on five halides of Tl or Pb, HSE06's gap with the coupling was 0.4 to 1.0 eV narrower than the measured one.", "The remaining notes are on the crystal's structure and ground state.", "The gap in r²SCAN+rVV10 is typically 20 to 30% too narrow, by our tests.", "With spin–orbit coupling a gap in r²SCAN+rVV10 is usually too narrow, so it needn't be nearer the real one than the gap without."], "caution": "Some of these results are doubtful; see the notes after them.", "values": {"refractive_index_at_long_wavelengths": 2.62, "electronic_permittivity": 6.85, "refractive_index_at_589_nm": 3.09, "refractive_index_at_589_nm_by_polarisation": {"across c": 3.24, "along c": 2.78}, "birefringence_at_long_wavelengths": 0.205, "birefringence_at_589_nm": 0.459, "abbe_number": null, "onset_of_direct_absorption_at_1_per_μm_eV": 2.0, "onset_above_band_gap_eV": 0.01, "onset_of_direct_absorption_at_10_per_μm_eV": 2.57, "direct_absorption_at_589_nm_per_μm": 3.9, "efficiency_of_an_ideal_solar_cell_0.5_μm_thick_by_direct_absorption_percent": 22.6}, "structure": {"cell": {"a": 6.866, "c": 6.231}, "sites": [["Tl", "6h", 0.8334, 0.6668, 0.25], ["O", "2a", 0, 0, 0], ["Cl", "2c", "1/3", "2/3", 0.25]], "relaxed_in": "r²SCAN+rVV10", "starting_structure": "a calculated one from the Open Quantum Materials Database"}, "ground_state": {"method": "r²SCAN+rVV10", "program": "dft", "energy_above_hull_meV_per_atom": 34, "magnetic_order": "none"}, "notes_on_the_results": {"notes": ["Every transition is moved up by 0.38 eV, which makes the least direct gap 1.99 eV, as in HSE06. That is also its band gap.", "The transition across r²SCAN+rVV10's least direct gap, at M, is allowed: its Kane energy 2|p|²/m is 2.04 eV, as a mean over polarisations (3.1 across c and 0.00 along c).", "Some polarisation reaches 1 per μm at 1.99 eV, and at 2.54 eV all of them do, a spread of 0.55 eV. By axis, it is first reached at 1.99 eV across c and 2.54 eV along c.", "Up to 9 eV, the mean ε₂, smoothed by 0.1 eV, has peaks of 7.4 at 3.9 eV, 8.8 at 4.8 eV and 6.9 at 6.7 eV.", "Light of 589 nm lies above the direct gap, so the index there is the real part of a complex one, which we haven't tested and which can change fast with the wavelength. The mean index rises by 0.3265 from 656 to 486 nm, for an Abbe number of 6.4, which doesn't count, since the crystal absorbs at or near those wavelengths.", "Sunlight (AM1.5G) offers 14.8 mA/cm² above the band gap of 1.99 eV, of which a film 500 nm thick on a mirror, with no reflection at its front, absorbs 14.5. With only the radiative loss of a perfect absorber with that gap, a film's efficiency would be 22.6%.", "Spin–orbit coupling, which is left out, narrows the least direct gap by 0.21 eV, and may move the onsets by as much. The absorption at 589 nm could then be much stronger."]}, "run_times": {"this_property": ["HSE06 single point with band energies (10 atoms, 4×4×4 k-mesh, bands at 2 k-points): 12 s on 16 vCPUs (AMD EPYC 9R45).", "r²SCAN+rVV10 single point with independent-particle optics (10 atoms, 80 k-points, 99 bands, k·p interpolation between the k-points): 21 s on 4 vCPUs (AMD EPYC).", "r²SCAN+rVV10 single point with independent-particle optics (10 atoms, 80 k-points, 1 k-point for the optics, 19 empty bands): 9 s on 4 vCPUs (AMD EPYC).", "Together these used 5.2 vCPU-minutes."]}}